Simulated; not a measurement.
{"series": "cyclo[CCH(O)CH2CH2CCHCH2CH2]* + O* → cyclo[CCH(O)CH2CH2CCHCH2CH]* + OH*, on the clean faces of conductors", "what_changes": "the face", "about": "These values are gathered from the members' own records, and the series may have further members that aren't given here. A pair of members is compared in the methods that have both. The methods disagree on it if two put it in opposite orders, each by more than any stated margin, and it's otherwise too close to tell if one is within that margin. Signs are counted likewise. A percentage is null where the mean size is within the margin. Agreement between methods doesn't show that they're right.", "quantities": [{"quantity": "the reaction's energy, in eV", "methods_and_checks": ["Plane-wave PAW DFT. rev-vdW-DF2 made the structures and vibrations, from starts that learned potentials proposed, and r²SCAN+rVV10, optB88-vdW and RPBE are single points on those structures. optB88-vdW is close kin to rev-vdW-DF2, so their agreement shows little, and RPBE has no dispersion, so it binds large fragments too weakly. A star marks what is adsorbed. Each fragment is alone in its cell on a clean face, where a film that grows is crowded and rough. Energies are electronic, with no zero-point energy unless they say so. Against 9 binding energies of H, O and small molecules on Ru, Rh and Ir, derived from measurements, the mean absolute error was 0.33 eV (29% of the mean size) in rev-vdW-DF2, 0.49 (43%) in r²SCAN+rVV10, 0.33 (29%) in optB88-vdW and 0.29 (25%) in RPBE. In rev-vdW-DF2, all of them were too strong. RPBE's error is mostly that of NH₃ and two alkanes, which it binds too weakly or not at all. In rev-vdW-DF2, 7 differences between them of over 0.2 eV (0.61 on average) were 25% off, and 100% had the right sign. So rev-vdW-DF2 missed our pass mark (0.2 eV and 25%, with differences under 50% off and 85% right in sign). Trends between faces are barely tested. No measured case had a halogen, a precursor or a large ligand, or was on Mo or a compound."], "members": [{"member": "Ir(111)", "rev-vdW-DF2": -0.36, "r²SCAN+rVV10": -0.36, "optB88-vdW": -0.33, "RPBE": -0.35}, {"member": "Rh(111)", "rev-vdW-DF2": -0.12, "r²SCAN+rVV10": -0.15, "optB88-vdW": -0.09, "RPBE": -0.03}, {"member": "Rh(211)", "rev-vdW-DF2": -0.64, "r²SCAN+rVV10": -0.69, "optB88-vdW": -0.62, "RPBE": -0.61}, {"member": "Ru(0001)", "rev-vdW-DF2": 0.43, "r²SCAN+rVV10": 0.52, "optB88-vdW": 0.45, "RPBE": 0.44}], "agreement": {"margin": 0.05, "all methods but RPBE": {"on_each_member's_sign": {"agree": 4, "disagree": 0}, "on_each_pair's_order": {"agree": 6, "disagree": 0}}, "all methods": {"on_each_member's_sign": {"agree": 3, "disagree": 0, "too_close_to_tell": 1}, "on_each_pair's_order": {"agree": 6, "disagree": 0}}, "r²SCAN+rVV10 against rev-vdW-DF2": {"on_each_member's_sign": {"agree": 4, "disagree": 0}, "on_each_pair's_order": {"agree": 6, "disagree": 0}, "mean_difference": 0.0025, "mean_absolute_difference_as_percent_of_the_mean_size": 11.0, "mean_absolute_difference_in_changes_between_members_as_percent_of_their_mean_size": 13.0}, "optB88-vdW against rev-vdW-DF2": {"on_each_member's_sign": {"agree": 4, "disagree": 0}, "on_each_pair's_order": {"agree": 6, "disagree": 0}, "mean_difference": 0.025, "mean_absolute_difference_as_percent_of_the_mean_size": 6.5, "mean_absolute_difference_in_changes_between_members_as_percent_of_their_mean_size": 1.2}, "RPBE against rev-vdW-DF2": {"on_each_member's_sign": {"agree": 3, "disagree": 0, "too_close_to_tell": 1}, "on_each_pair's_order": {"agree": 6, "disagree": 0}, "mean_difference": 0.035, "mean_absolute_difference_as_percent_of_the_mean_size": 9.0, "mean_absolute_difference_in_changes_between_members_as_percent_of_their_mean_size": 7.5}}}, {"quantity": "the barrier, as the rise from the reactants to the highest of them, the top and the products, in eV", "methods_and_checks": ["Plane-wave PAW DFT. rev-vdW-DF2 made the structures and vibrations, from starts that learned potentials proposed, and r²SCAN+rVV10, optB88-vdW and RPBE are single points on those structures. optB88-vdW is close kin to rev-vdW-DF2, so their agreement shows little, and RPBE has no dispersion, so it binds large fragments too weakly. A star marks what is adsorbed. Each fragment is alone in its cell on a clean face, where a film that grows is crowded and rough. Energies are electronic, with no zero-point energy unless they say so. Against 15 barriers of small molecules on Ru, Rh, Ir and NiAl, derived from measurements (three are those of functionals that match molecular beams, one of them RPBE), the mean absolute error was 0.41 eV (46% of the mean size) in rev-vdW-DF2, 0.50 (55%) in r²SCAN+rVV10, 0.35 (39%) in optB88-vdW and 0.16 (18%) in RPBE. On average rev-vdW-DF2 put the 7 from the gas 0.56 eV (77%) too low, the 5 splittings on the surface 0.29 eV (31%) too low and the 3 recombinations 0.28 eV (22%) too high. In rev-vdW-DF2, 29 differences between them of over 0.2 eV (0.87 on average) were 58% off, and 86% had the right sign. So rev-vdW-DF2 missed our pass mark (0.2 eV and 25%, with differences under 50% off and 85% right in sign). RPBE met it. Trends between faces are barely tested. No measured case had a halogen, a precursor or a large ligand, or was on Mo or a silicide."], "members": [{"member": "Ir(111)", "rev-vdW-DF2": 0.94, "r²SCAN+rVV10": 1.04, "optB88-vdW": 1.02, "RPBE": 1.02}, {"member": "Rh(111)", "note": "On the lowest proposed path DFT couldn't converge this step's saddle, so the barrier is only an estimate, which may be too high or too low.", "rev-vdW-DF2": 1.06, "r²SCAN+rVV10": 1.21, "optB88-vdW": 1.14, "RPBE": 1.14}, {"member": "Rh(211)", "rev-vdW-DF2": 1.58, "r²SCAN+rVV10": 1.66, "optB88-vdW": 1.58, "RPBE": 1.48}, {"member": "Ru(0001)", "rev-vdW-DF2": 1.32, "r²SCAN+rVV10": 1.41, "optB88-vdW": 1.39, "RPBE": 1.4}], "agreement": {"margin": 0.05, "all methods but RPBE": {"on_each_member's_sign": {"agree": 4, "disagree": 0}, "on_each_pair's_order": {"agree": 6, "disagree": 0}}, "all methods": {"on_each_member's_sign": {"agree": 4, "disagree": 0}, "on_each_pair's_order": {"agree": 6, "disagree": 0}}, "r²SCAN+rVV10 against rev-vdW-DF2": {"on_each_member's_sign": {"agree": 4, "disagree": 0}, "on_each_pair's_order": {"agree": 6, "disagree": 0}, "mean_difference": 0.105, "mean_absolute_difference_as_percent_of_the_mean_size": 8.6, "mean_absolute_difference_in_changes_between_members_as_percent_of_their_mean_size": 10.1}, "optB88-vdW against rev-vdW-DF2": {"on_each_member's_sign": {"agree": 4, "disagree": 0}, "on_each_pair's_order": {"agree": 6, "disagree": 0}, "mean_difference": 0.0575, "mean_absolute_difference_as_percent_of_the_mean_size": 4.7, "mean_absolute_difference_in_changes_between_members_as_percent_of_their_mean_size": 11.5}, "RPBE against rev-vdW-DF2": {"on_each_member's_sign": {"agree": 4, "disagree": 0}, "on_each_pair's_order": {"agree": 6, "disagree": 0}, "mean_difference": 0.035, "mean_absolute_difference_as_percent_of_the_mean_size": 6.9, "mean_absolute_difference_in_changes_between_members_as_percent_of_their_mean_size": 24.8}}}]}